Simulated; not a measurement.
{"formula": "CaScGa", "space_group": "P4/nmm", "property": "optical response and colour of a metal", "method": {"name": "r²SCAN", "program": "dft", "known_error": "In our tests on 21 metals, its reflectance near 633 nm missed the measured one by 4 percentage points in the median, but by 19 to 28 in copper, TiN and AuAl₂, and in an earlier test by 38 in VN."}, "notes": ["The spectrum is that of independent particles, without local fields or spin–orbit coupling. The free electrons' damping isn't calculated, but taken as 0.1 eV. The transitions between bands are smeared by 0.1 eV, and their lifetimes, which would smooth peaks and dips, are left out.", "A reflectance is a flat surface's at normal incidence, and the colour is that of its mirror reflection in daylight. They and ε are means over polarisations. The film is free-standing and has that mean ε, and the sunlight is AM1.5G. The sphere is far smaller than the wavelength, and a value for a range is a mean over photon energy."], "caution": "Some of these results are doubtful; see the notes after them.", "structure": {"origin_choice": 2, "cell": {"a": 4.774, "c": 6.924}, "sites": [["Ca", "2c", 0.25, 0.25, 0.3619], ["Sc", "2a", 0.75, 0.25, 0], ["Ga", "2c", 0.25, 0.25, 0.7952]], "relaxed_in": "r²SCAN", "starting_structure": "a calculated one from the Alexandria database"}, "values": {"unscreened_plasma_energy_of_free_electrons_eV": null, "polarisation_of_plasmon_and_onset": "none, as they are those of the mean ε", "lowest_plasmon_eV": null, "interband_onset_eV": null, "reflectance_percent": {"450 nm": 52, "550 nm": 46, "633 nm": 45, "650 nm": 46}, "permittivity_at_633_nm": {"ε1": 3.0, "ε2": 15}, "interband_ε2": {"0.5 eV": 16, "0.75 eV": 20, "1 eV": 27, "1.25 eV": 26, "1.5 eV": 13, "2 eV": 13, "3 eV": 11, "5 eV": 4.8}, "colour_CIELAB": {"L*": 73, "a*": 3, "b*": -5, "C*": 6}, "sunlight_absorbed_by_an_opaque_piece_percent": 52, "daylight_through_a_10_nm_film_percent": 29, "width_of_hyperbolic_range_eV": 0.0, "absorption_of_a_small_sphere_in_water_um2_per_um3": {"400 to 700 nm": 16, "700 to 1350 nm": 5.5}, "mean_interband_ε2_from_800_to_2500_nm": 21}, "ground_state": {"method": "r²SCAN", "program": "dft", "energy_above_hull_meV_per_atom": 43, "magnetic_order": "none"}, "notes_on_the_results": {"notes": ["In this method it is a semimetal, whose few free carriers depend on how the Fermi level is smeared. Their plasma energy comes out about 0.7 eV (0.8 across c and 0.7 along c), which is too rough to count as a value, and the plasmon gets none either.", "Up to 8 eV, the mean ε₂ of the transitions between bands has local peaks of 29 at 1.1 eV, 19 at 1.8 eV and 6.0 at 6.4 eV. It is already over 1 at 0.3 eV, the lowest energy that is looked at, so no onset is given.", "At 633 nm, by axis, ε is 6.5 + 12i across c and −4.0 + 20i along c. Depending on the polarisation, it reflects 39% across c and 58% along c, a contrast of 19 points.", "Between 0.5 and 5 eV, a small sphere of it in water absorbs with its most prominent peak at 3.52 eV, where its cross-section for each volume is 55 μm² per μm³ and ε is −1.9 + 5.3i for the polarisation that absorbs most. By 5 eV that cross-section has risen further, to 83. The sphere's plasmon needs ε₁ near −3.5 and a small ε₂.", "From 2.61 eV to 3.22 eV, ε₁ is negative for one polarisation and positive for another, and that is the widest of several such stretches. But to count as hyperbolic it has to be larger in size than ε₂ in both, and no such range is 0.05 eV wide. Within that stretch it comes nearest at 2.92 eV, where ε is −5.9 + 11i across c and 5.4 + 12i along c.", "The remaining notes are on the crystal's structure and ground state.", "The ground state's bands, in r²SCAN, touch or overlap only slightly, and that functional can close a real gap."]}, "run_times": {"this_property": ["r²SCAN single point with independent-particle optics (6 atoms, 392 k-points, 196-point k-mesh for the optics, 99 bands, k·p interpolation between the k-points): 87 s on 4 vCPUs (Intel Xeon)."]}}